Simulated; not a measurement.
{"formula": "La3Rh2Ga9", "space_group": "Immm", "property": "orbital make-up of the electronic states", "method": {"name": "r²SCAN, with Löwdin's projections of the states", "program": "our DFT code", "known_error": "In our tests on 61 crystals, our DFT code and VASP agreed within 0.05 eV on a centre and 1 point on a share nine times in ten, but another choice of orbitals often changes a share by 10 to 60% of itself, and typically moves a centre by 0.1 eV, or by 0.3 for an early metal's d and 0.7 for a metal's p."}, "notes": ["Our DFT code projects the states on free atoms' orbitals, made orthogonal by Löwdin's method, and our own script averages over energy, so counts and shares are approximate.", "A shell's centre is the mean energy of the middle 80% of its filled states, over all its element's atoms, and its marks are the means around their 10% and 90% points. Its count includes its share of the bonds, so a formally empty shell has one too.", "Energies are from the Fermi level, and states are counted down to −12 eV, or −17 for La 5d, Ga 4s and Ga 4p. A shell may have gaps between its marks, so its centre is a mean and needn't be a level. Weight in a distant band can pull a mark far out, and the centre too.", "Densities of states are of both spins, and are converged to about 5%, except beside narrow peaks and in dips. Those at the Fermi level are averaged over about 0.1 eV, so beside a steep edge they take in its tail.", "The rest of the states lies in shells that aren't named, such as most elements' outer s, or in no orbital, as between the atoms. Most metals' empty p shells aren't projected on, so their neighbours' counts and shares take in part of that weight.", "The d shell of La is wide enough to take in part of the neighbours' states, so its weight in the filled states and at the Fermi level can be too high.", "The f shell of La is empty in the free atom, so its count is mixed in from other states, and its weight in the filled states and at the Fermi level depends much on the projection."], "structure": {"cell": {"a": 4.358, "b": 9.598, "c": 12.875}, "sites": [["La", "2a", 0, 0, 0], ["La", "4i", 0, 0, 0.3013], ["Rh", "4h", 0, 0.1835, 0.5], ["Ga", "2d", 0.5, 0, 0.5], ["Ga", "8l", 0, 0.2802, 0.1309], ["Ga", "8l", 0, 0.3594, 0.3452]], "relaxed_in": "r²SCAN", "starting_structure": "a calculated one from the Alexandria database"}, "values": {"filled_shells": {"La 5d": {"electrons_per_atom": 2.2, "centre_eV": -2.71, "lower_mark_eV": -7.4, "upper_mark_eV": -0.5}, "La 4f": {"electrons_per_atom": 0.2, "centre_eV": -1.75, "lower_mark_eV": -4.9, "upper_mark_eV": -0.3}, "Rh 4d": {"electrons_per_atom": 8.3, "centre_eV": -2.41, "lower_mark_eV": -4.2, "upper_mark_eV": -1.0}, "Ga 4s": {"electrons_per_atom": 1.0, "centre_eV": -6.8, "lower_mark_eV": -9.2, "upper_mark_eV": -2.8}, "Ga 4p": {"electrons_per_atom": 2.0, "centre_eV": -3.16, "lower_mark_eV": -7.6, "upper_mark_eV": -0.8}}, "states_at_the_fermi_level_per_eV_per_atom": 0.35, "mean_states_per_eV_per_atom_in_ranges_from_the_fermi_level": {"−1.5 to 0 eV": 0.56, "−0.3 to 0 eV": 0.35, "0 to 0.3 eV": 0.33, "0 to 1.5 eV": 0.42}, "shares_at_the_fermi_level_percent": {"Ga 4p": 36, "Rh 4d": 27, "La 5d": 27, "La 4f": 4, "Ga 4s": 4, "the rest": 4}, "states_at_the_fermi_level_per_eV_per_atom_of_its_element": {"La 5d": 0.43, "La 4f": 0.061, "Rh 4d": 0.65, "Ga 4s": 0.02, "Ga 4p": 0.19}}, "ground_state": {"method": "r²SCAN", "program": "our DFT code", "energy_above_hull_meV_per_atom": 63, "magnetic_order": "none"}, "notes_on_the_results": {"notes": ["Within 1.5 eV of the Fermi level the density of states, per eV and atom and averaged over about 0.1 eV, is highest (0.78) at −1.35 eV. Within 1.5 eV of the Fermi level it is lowest (0.17) at +0.55 eV."]}, "run_times": {"this_property": ["Our DFT code, r²SCAN single point with density of states (14 atoms, 9×9×9 k-mesh, 17×17×17 k-mesh for the density of states): 2.4 min on 16 vCPUs (AMD EPYC)."]}}